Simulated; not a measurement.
{"formula": "SrIn4Sn4", "space_group": "P4_2/nmc", "property": "Mössbauer parameters", "of": {"nucleus": "119Sn"}, "method": {"name": "r²SCAN", "program": "dft", "known_error": "In our tests its isomer shifts missed 27 measured ones by 0.12 mm/s on average, and its splittings were typically a quarter off, and too large for tin(II)."}, "notes": ["The parameters are for atoms at rest. Velocities are for the γ ray of 23.87 keV. The splitting has the sign of eQVzz, for the excited level's tabulated quadrupole moment Q of −132 mb (Stone, IAEA, INDC(NDS)-0833, 2021).", "The isomer shift is against CaSnO₃ or SnO₂, from the density at the nucleus by a straight line that is fitted to the measured shifts of 27 sites. How well it ranks similar crystals hasn't been tested.", "Spin–orbit coupling is left out, which can move the gradients at and beside In and Sn. In our tests it moved some heavy elements' by next to nothing, and Bi's in Bi₂Se₃ by over half.", "The remaining notes are on the crystal's structure and ground state.", "r²SCAN puts grey tin, the reference for Sn, about 0.1 eV per atom too far below white tin, the metal (against the real difference in Mehl et al., arXiv:2010.07168). So a metal's formation energy can be about 0.1 eV too high for each Sn atom, as our fit to measured intermetallics also finds, with a wide scatter. That changes its energy above the hull only where elemental Sn is a competing phase."], "structure": {"origin_choice": 2, "cell": {"a": 6.772, "c": 11.666}, "sites": [["Sr", "2a", 0.75, 0.25, 0.75], ["In", "8g", 0.25, 0.0402, 0.6947], ["Sn", "8g", 0.25, 0.5222, 0.9624]], "relaxed_in": "r²SCAN", "starting_structure": "a calculated one from the Alexandria database"}, "values": {"sites": {"Sn": {"isomer_shift_mm_per_s": 2.76, "quadrupole_splitting_mm_per_s": 0.84, "Vzz_1e21_V_per_m2": -9.26, "asymmetry": 0.75, "Vzz_axis": "at 32° to its shortest bond (to Sn)"}}}, "ground_state": {"method": "r²SCAN", "program": "dft", "energy_above_hull_meV_per_atom": 131, "magnetic_order": "none"}, "notes_on_the_results": {"notes": ["By Löwdin's projections, Sn's valence shell holds 1.60 s and 2.38 p electrons, of which the p orbital along the axis of Vzz holds 0.87 electrons, and the two across it 0.75 each on average. These counts move charge from anions to cations, so they compare only between sites with like neighbours, and to about 0.03 electron. In our tests an imbalance of under 0.2 electron followed the gradient poorly. In a few test crystals an s electron was worth about +3.6 mm/s of shift, and a p electron −0.4."]}, "run_times": {"this_property": ["r²SCAN single point with electric field gradients, 2 runs (18 atoms): 21 s (192 k-points) and 22 s (384 k-points) on 16 vCPUs (Intel Xeon).", "r²SCAN single point (18 atoms, 192 k-points): 36 s on 16 vCPUs (Intel Xeon).", "Together these used 21 vCPU-minutes."]}}